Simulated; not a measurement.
{"formula": "SrAgGaAl2", "space_group": "Imm2", "property": "Bader charges", "method": {"name": "r²SCAN, with Bader's analysis of the density", "program": "our DFT code", "known_error": "In our tests on over 100 crystals, our DFT code's and VASP's mean charges of an element differed by 0.01 e in the median, and by about 0.3 e at most, in perchlorates, where our DFT code's match a calculation with all the electrons."}, "notes": ["Sites are numbered by element in the order of the structure's list, and are given only where an element's atoms differ by 0.05 e or more.", "A Bader charge is not an oxidation state: in a salt it's usually smaller, and in an alloy it also counts how the atoms share the space.", "Our own script averages the atoms' charges, and gives any maximum of the density on a bond between two like atoms of a non-metal or metalloid to those atoms.", "Electrons between the atoms, as in an electride, count as an atom's unless the density has a maximum there."], "values": {"mean_charges_e": {"Sr": 1.35, "Ag": -0.96, "Ga": -1.28, "Al": 0.44}, "charges_of_unlike_sites_e": {"Al1": 0.35, "Al2": 0.53}, "mean_basin_volumes_Å3": {"Sr": 19.3, "Ag": 25.6, "Ga": 27.4, "Al": 17.7}}, "structure": {"cell": {"a": 4.352, "b": 4.421, "c": 11.193}, "sites": [["Sr", "2a", 0, 0, 0], ["Ag", "2b", 0, 0.5, 0.2514], ["Ga", "2a", 0, 0, 0.3888], ["Al", "2a", 0, 0, 0.619], ["Al", "2b", 0, 0.5, 0.7557]], "relaxed_in": "r²SCAN", "starting_structure": "a calculated one from the Alexandria database"}, "ground_state": {"method": "r²SCAN", "program": "our DFT code", "energy_above_hull_meV_per_atom": 34, "magnetic_order": "none"}, "run_times": {"this_property": ["Our DFT code, r²SCAN single point with Bader charges (5 atoms, 864 k-points): 29 s on 4 vCPUs (AMD EPYC)."]}}